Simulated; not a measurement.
{"formula": "KNbSi2O7", "space_group": "P4bm", "property": "second-order optical susceptibility", "method": {"name": "r²SCAN perturbation theory to third order, for the electrons at low frequency with the ions held", "program": "The DFT code, with our own scripts for the figures over directions", "known_error": "In our tests on 17 crystals with gaps over 1.5 eV in r²SCAN, a main entry was typically 15% from the one measured with infrared light and at worst 3 times it, in NaNO₂, and small entries were far rougher."}, "notes": ["The response has local fields but no excitons, and keeps r²SCAN's own gap, which is about 4.1 eV on its k-mesh, though a mesh can miss the band edges.", "d is half of χ⁽²⁾, in Voigt's notation with x, y and z along a, b and c. Symmetry, and Kleinman's at low frequency, gives the entries that aren't listed, and all change sign in the inverted crystal.", "A powder's d is Kurtz and Perry's root mean square over orientations, which ignores phase matching. The largest d is a size, without its sign.", "Miller's ratio is the powder's d over the cube of the mean linear susceptibility.", "The remaining notes are on the crystal's structure and ground state.", "In a wide-gap oxide of Ti, V, Nb, Ta, Mo or W, the gap in r²SCAN is typically 0 to 15% below the measured edge of absorption, by our tests."], "values": {"powder_d_pm_per_V": 3.67, "largest_d_with_pump_and_harmonic_polarised_alike_pm_per_V": 6.25, "light_polarised_for_that_d": "along c", "d_pm_per_V": {"d33": 6.25, "d31": 1.9}, "refractive_indices_for_light_polarised": {"across c": 1.731, "along c": 1.739}, "miller_ratio_pm_per_V": 0.455}, "structure": {"cell": {"a": 8.78, "c": 8.119}, "sites": [["K", "4c", 0.1787, 0.6787, 0], ["Nb", "2a", 0, 0, 0.2254], ["Nb", "2a", 0, 0, 0.7291], ["Si", "4c", 0.3765, 0.8765, 0.3087], ["Si", "4c", 0.3763, 0.8763, 0.7025], ["O", "2a", 0, 0, 0.0058], ["O", "2a", 0, 0, 0.5096], ["O", "2b", 0.5, 0, 0.2362], ["O", "2b", 0.5, 0, 0.7749], ["O", "4c", 0.3814, 0.8814, 0.5056], ["O", "8d", 0.0767, 0.212, 0.2392], ["O", "8d", 0.0762, 0.2114, 0.7715]], "relaxed_in": "r²SCAN", "starting_structure": "a measured one from the Crystallography Open Database"}, "ground_state": {"method": "r²SCAN", "program": "dft", "energy_above_hull_meV_per_atom": 0, "magnetic_order": "none"}, "run_times": {"this_property": ["r²SCAN DFPT Raman tensors and χ⁽²⁾ with their ground state (44 atoms, 2×2×2 k-mesh, 4×4×4 k-mesh for the density and further k-points of its own for the field's response): 7.5 min on 16 vCPUs (Intel Xeon)."]}}